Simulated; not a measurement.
{"formula": "Mn2Ti3O8", "space_group": "C2/m", "property": "refractive index and optical absorption", "method": {"name": "r²SCAN+U by independent particles, moved to HSE06's gap, without excitons, local fields, phonons or spin–orbit coupling", "program": "dft", "known_error": "We have no test on magnets, and in our tests on 54 other crystals with direct gaps over 1.2 eV, it missed the refractive index measured below the gap by 3% on average."}, "notes": ["In a magnet one shift for all transitions is crude, and those within an ion's own shell, which colour many such crystals, are missing.", "The onsets share the error of HSE06's gap. In our tests on 44 magnetic insulators of 3d metals, HSE06 missed the measured gap, mostly an edge of absorption, by 0.7 eV on average, and was usually too wide.", "The remaining notes are on the crystal's structure and ground state.", "In our tests on oxides of divalent Mn or Ni, the gap in r²SCAN with a U was mostly too narrow, by up to 1.8 eV.", "r²SCAN+U can choose the wrong magnetic order, or give one to a crystal that really has none."], "structure": {"cell": {"a": 10.562, "b": 5.985, "c": 5.001, "beta": 111.04}, "sites": [["Mn", "4i", 0.2795, 0, 0.845], ["Ti", "2a", 0, 0, 0], ["Ti", "4h", 0, 0.2661, 0.5], ["O", "4i", 0.1042, 0, 0.413], ["O", "4i", 0.3953, 0, 0.5705], ["O", "8j", 0.1116, 0.2245, 0.9016]], "relaxed_in": "r²SCAN+U (U = 1.7 eV on Mn and 1.4 eV on Ti)", "starting_structure": "a calculated one from the Alexandria database"}, "values": {"refractive_index_at_long_wavelengths": 2.21, "electronic_permittivity": 4.87, "refractive_index_at_589_nm": 2.3, "refractive_index_at_589_nm_by_polarisation": {"nearly perpendicular to the bc plane": 2.22, "along b": 2.32, "at 8° from c": 2.35}, "birefringence_at_long_wavelengths": 0.109, "birefringence_at_589_nm": 0.122, "abbe_number": 17, "onset_of_direct_absorption_at_1_per_μm_eV": 3.37, "onset_above_band_gap_eV": 0.42, "onset_of_direct_absorption_at_10_per_μm_eV": 3.82, "direct_absorption_at_589_nm_per_μm": 0, "efficiency_of_an_ideal_solar_cell_0.5_μm_thick_by_direct_absorption_percent": 2.5}, "ground_state": {"method": "r²SCAN+U", "program": "dft", "energy_above_hull_meV_per_atom": 35, "magnetic_order": "antiferromagnetic"}, "notes_on_the_results": {"notes": ["Every transition is moved up by 0.89 eV, which makes the least direct gap 2.97 eV, as in HSE06. That is also its band gap, to within 0.02 eV.", "The transition across r²SCAN+U's least direct gap is forbidden or nearly so: its Kane energy 2|p|²/m is under 0.01 eV. The first transition at that point whose mean Kane energy is 1 eV or more lies 2.19 eV higher.", "Direct absorption that is under 1 per μm, but can still matter in a thick piece, begins at the least direct gap of 2.97 eV.", "Some polarisation reaches 1 per μm at 3.18 eV, and at 3.49 eV all of them do, a spread of 0.32 eV. The first polarisation lies nearly perpendicular to the ab plane and the last at 36° from a, 58° apart.", "Up to 10 eV, the mean ε₂, smoothed, has peaks of 4.9 at 5.7 eV and 6.9 at 8.8 eV.", "Sunlight (AM1.5G) offers 2.2 mA/cm² above the band gap of 2.95 eV, of which a film 500 nm thick on a mirror, with no reflection at its front, absorbs 1.0. With only the radiative loss of a perfect absorber with that gap, a film's efficiency would be 2.5%."]}, "run_times": {"this_property": ["HSE06 single point with band energies (26 atoms, 24 k-points, bands at 3 k-points, spin-polarised): 63 s on 16 vCPUs (AMD EPYC).", "r²SCAN+U single point with independent-particle optics, 2 runs (26 atoms, 192 k-points, spin-polarised): 62 s (1 k-point for the optics, 86 empty bands) and 22 min (119 empty bands) on 16 vCPUs (AMD EPYC).", "Together these used 6.4 vCPU-hours."]}}